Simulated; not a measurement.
{"formula": "TlMgNpBr6", "space_group": "P-31c", "property": "relaxed structure and formation energy", "method": {"name": "r²SCAN+rVV10", "program": "dft", "known_error": "On compounds of Pa to Cm in our tests, with or without rVV10, it missed over 50 measured formation enthalpies by 0.07 to 0.08 eV per atom and 147 volumes by 2.2% on average."}, "notes": ["A learned potential took the relaxation's first steps, and DFT finished it. No distortion of lower symmetry was looked for, except any that an order of spins or orbitals brings, so the crystal may be unstable against one.", "The values with spin–orbit coupling rest on a further run, with no atom moved and the spins started along c. All the others leave it out. With Pa to Cm we haven't tested the coupling's effect on the formation energy against measurement, and it can differ much between functionals and between programs.", "The hull is built from a list of measured and predicted phases of these elements, in the same method. Most of those were relaxed by a learned potential and then loosely by DFT, which in a few left the potential's cell as it was.", "In our tests the cohesive energies of Th to Cm missed by up to 1 eV per atom.", "Without spin–orbit coupling, which lowers free atoms of Tl, Pb, Bi and Po, the cohesive energy is too high.", "Our list of phases has no other structure of this formula, so none was compared.", "A partly filled 5f shell has several states in r²SCAN, and a calculation can end in one that is up to 0.1 eV per atom above the lowest, with another gap and another ranking of the magnetic orders.", "The moments on neptunium are the spins alone, without the orbital moment, which opposes the spin and is usually as large or larger. The real moments on neptunium, and their order, may be quite different, or they may vanish.", "Neptunium has no stable isotope, so this crystal is radioactive.", "With spin–orbit coupling a gap in r²SCAN+rVV10 is usually too narrow, so it needn't be nearer the real one than the gap without.", "r²SCAN+rVV10 can choose the wrong magnetic order, or give one to a crystal that really has none."], "caution": "Some of these results are doubtful; see the notes after them.", "values": {"formation_energy_eV_per_atom": -1.587, "energy_above_hull_meV_per_atom": 77, "cohesive_energy_eV_per_atom": 3.58, "band_gap_eV": 1.95, "gap_is_direct": false, "least_direct_gap_eV": 1.97, "density_g_per_cm3": 5.03, "volume_Å3_per_atom": 34.69, "magnetic_order": "ferromagnetic", "kind_of_order_is_decided_in_this_method": false, "net_moment_μB_per_formula_unit": 4.0, "formation_energy_with_spin_orbit_eV_per_atom": -1.538, "band_gap_with_spin_orbit_eV": 1.79, "dimensions_of_bonding": 3, "is_polar": false, "nearest_neighbours_Å": {"Mg–Br": 2.68, "Np–Br": 2.9, "Tl–Br": 3.26}, "neighbours": {"Tl": "6 Br at 3.26 Å [TlBr₆ octahedron]", "Mg": "6 Br at 2.68 Å [MgBr₆ octahedron, angles 86 to 96°]", "Np": "6 Br at 2.90 Å [NpBr₆ octahedron, angles 78 to 96°]", "Br": "1 Mg at 2.68 Å, 1 Np at 2.90 Å and 1 Tl at 3.26 Å"}, "lowest_mixture_of_other_formulas": [{"formula": "Tl2NpBr5", "space_group": "Pnma", "share_of_atoms": 0.444, "formation_energy_eV_per_atom": -1.484, "structure_is_by_analogy": true}, {"formula": "MgBr2", "space_group": "P-3m1", "share_of_atoms": 0.333, "formation_energy_eV_per_atom": -1.71, "structure_is_from": "the Materials Project"}, {"formula": "NpBr3", "space_group": "P6_3/m", "share_of_atoms": 0.222, "formation_energy_eV_per_atom": -1.952, "structure_is_from": "the Materials Project"}], "energy_above_that_mixture_meV_per_atom": 77}, "structure": {"cell": {"a": 7.283, "c": 13.594}, "sites": [["Tl", "2b", 0, 0, 0], ["Mg", "2c", "1/3", "2/3", 0.25], ["Np", "2d", "2/3", "1/3", 0.25], ["Br", "12i", 0.0231, 0.3819, 0.1345]], "relaxed_in": "r²SCAN+rVV10", "before_relaxation": {"source": "a calculated one from the Alexandria database", "space_group": "P-31c", "cell": {"a": 7.318, "c": 14.412}, "sites": [["Tl", "2b", 0, 0, 0], ["Mg", "2c", "1/3", "2/3", 0.25], ["Np", "2d", "2/3", "1/3", 0.25], ["Br", "12i", 0.0196, 0.3801, 0.1401]]}}, "notes_on_the_results": {"notes": ["Through its 6 Br, Tl shares corners with 6 Mg and 6 Np. Through its 6 Br, Mg shares edges with 3 Np, and corners with 6 Tl. Through its 6 Br, Np shares edges with 3 Mg, and corners with 6 Tl.", "The formation energy is relative to hcp Tl, hcp Mg, α-Np and solid Br₂.", "The magnetic order is undecided, since the lowest states are too close to rank with confidence. The spins lie 7.3 Å or more apart and hardly couple, so they would be paramagnetic at all but the lowest temperatures.", "The band gap is indirect, from a point near k = (0.11, 0.06, 0) to a point near k = (0.61, −0.28, 0.33). Both edges of the gap belong to the majority spin. The least direct gap within one spin lies at a point near k = (0.22, −0.09, 0.02). r²SCAN puts the filled 5f levels of neptunium too high and the empty ones too low, so the real gap may be much wider than r²SCAN's, as it was by 1.5 to 2 eV in our tests of three dioxides. Here k is in the reciprocal axes of the conventional cell.", "A run with spin–orbit coupling can settle in several states, so it was started both afresh and from the saved density of a run without the coupling. The start from the density gives the values with the coupling, since it ended 323 meV per Np atom below the fresh start, which had a gap of 0.39 eV. These starts can't rule out a still lower state. Each run that read the density was on the DFT code, and its time includes a repeat of the run that saved it."]}, "run_times": {"relaxation_and_ground_state": ["The learned potential PET-OMat, first guess at the structure, which DFT may not use (18 atoms): 9 s on 4 vCPUs (AMD EPYC).", "r²SCAN+rVV10 single point, 6 runs (spin-polarised): from 42 s (36 atoms, 6 k-points, light settings) to 1.7 min (36 atoms, 16 k-points, light settings) on 16 vCPUs (Intel Xeon), summing to 5.6 min.", "r²SCAN+rVV10 single point, 3 runs (18 atoms, spin-polarised, light settings): from 78 s (18 k-points) to 82 s (12 k-points) on 4 vCPUs (Intel Xeon), summing to 4.0 min.", "r²SCAN+rVV10 relaxation, 3 runs (18 atoms, spin-polarised): from 94 s (75 k-points, 2 steps) to 3.7 min (32 k-points, 9 steps) on 16 vCPUs (Intel Xeon), summing to 7.4 min.", "r²SCAN+rVV10 single point with band energies, 4 runs (18 atoms, spin-polarised): from 52 s (12 k-points, bands at 16 k-points) to 81 s (75 k-points, bands at 19 k-points) on 16 vCPUs (Intel Xeon), summing to 4.5 min.", "r²SCAN+rVV10+SOC single point with band energies, 2 runs (18 atoms, 12 k-points): 2.3 min (bands at 16 k-points) and 14 min (with a search for the band edges over many further k-points) on 16 vCPUs (Intel Xeon).", "r²SCAN+rVV10+SOC single point with band energies, 2 runs (18 atoms, 12 k-points): 28 min (bands at 16 k-points) and 47 min (with a search for the band edges over many further k-points) on 4 vCPUs (Intel Xeon).", "Together these used 14 vCPU-hours."]}}